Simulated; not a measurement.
{"formula": "CaAl2SiN4", "space_group": "Pmn2_1", "property": "piezoelectric response", "method": {"name": "r²SCAN, from the Berry phases and stresses of strained cells, the Born charges and the vibrations at Γ, at 0 K", "program": "dft", "known_error": "In our tests of r²SCAN on three crystals like wurtzite, d₃₃ was 2 to 20% from the measured one, and a soft crystal's coefficients, or those whose electrons' and atoms' parts largely cancel, can be much further off."}, "notes": ["The coefficients are the independent ones of one domain, in Voigt's notation, with x along a and y in the plane of a and b. e is for a held strain, and d for a free crystal. Both change sign in the inverted crystal.", "The remaining notes are on the crystal's structure and ground state.", "The gap in r²SCAN is typically 20 to 30% too narrow, by our tests."], "structure": {"cell": {"a": 6.695, "b": 5.359, "c": 5.097}, "sites": [["Ca", "2a", 0, 0.17, 0], ["Al", "4b", 0.2487, 0.3364, 0.4801], ["Si", "2a", 0, 0.8059, 0.4777], ["N", "2a", 0, 0.1369, 0.5259], ["N", "2a", 0, 0.7546, 0.1369], ["N", "4b", 0.2034, 0.656, 0.6167]], "relaxed_in": "r²SCAN", "starting_structure": "a calculated one from the Alexandria database"}, "values": {"largest_longitudinal_e_C_per_m2": 1.12, "largest_longitudinal_d_pC_per_N": 4.3, "largest_shear_d_pC_per_N": 9.1, "size_of_hydrostatic_d_pC_per_N": 0.1, "largest_longitudinal_g_mV_m_per_N": 47.9, "largest_thickness_coupling_k2_percent": 4.0, "largest_shear_thickness_coupling_k2_percent": 6.8, "largest_clamped_film_e31f_C_per_m2": 1.09, "largest_harvesting_figure_GPa": 14.1, "e_C_per_m2": {"e15": 0.39, "e24": 0.66, "e31": 0.6, "e32": 0.53, "e33": -1.12}, "d_pC_per_N": {"d15": 3.3, "d24": 9.1, "d31": 2.8, "d32": 1.6, "d33": -4.3}, "elastic_constants_GPa": {"C11": 304, "C12": 158, "C13": 115, "C22": 263, "C23": 76.7, "C33": 364, "C44": 72.0, "C55": 118, "C66": 109}}, "ground_state": {"method": "r²SCAN", "program": "dft", "energy_above_hull_meV_per_atom": 91, "magnetic_order": "none"}, "notes_on_the_results": {"notes": ["The longitudinal e is largest in size along c, at −1.12 C/m². Of that, +0.45 comes from the electrons with the atoms held, and −1.57 from the atoms' shifts.", "A plate's most nearly longitudinal thickness vibration has a coupling k² of up to 4.0%, with the plate's normal along c. Along it, the static permittivity with the cell held is 9.3, and the stiffness against stretching is 364 GPa. A shear thickness vibration's k² is up to 6.8%, with the normal along b. Its motion is along (x, y, z) = (0.00, 0.00, 1.00), with an e of 0.66 C/m² in size and a stiffness at zero field of 72.0 GPa. The static permittivity along that normal is 9.3.", "In a film that its substrate holds in the plane, the transverse coefficient e₃₁,f, which is the charge on its faces for a stretch in the plane, is up to 1.09 C/m² in size, with the film's normal along (x, y, z) = (0.00, 0.90, 0.43). With that normal, e₃₁,f is −1.09 C/m² for a stretch along (x, y, z) = (0.00, −0.43, 0.90), against −0.06 for one across that. Of the −1.09, +0.35 comes from the electrons with the atoms held, and −1.44 from the atoms' shifts. The harvesting figure e₃₁,f²/ε is up to 14.1 GPa, with the normal along (x, y, z) = (0.00, 0.90, 0.43), where the film's relative permittivity is 9.5.", "In size, the largest longitudinal d is 4.3 pC/N, along c. The largest voltage coefficient g of a plate with electrodes on its faces, which is d over the free crystal's permittivity, both along its normal, is 47.9 mV m/N, along c. The largest shear coefficient of any cut is 9.1 pC/N in size, with the field along b, and the shear in a plane that contains the field. The hydrostatic coefficient, which is the polarisation that an equal pressure on all sides gives, is 0.1 pC/N in size. For a field along the polar axis, in whichever sense gives the larger result, the least of the three principal strain coefficients is −2.8 pC/N."]}, "run_times": {"this_property": ["r²SCAN DFPT Γ-point phonons, permittivity and Born charges with their ground state (16 atoms, 54 k-points, further k-points of its own for the field's response): 33 s on 16 vCPUs (Intel Xeon).", "r²SCAN single point with Berry-phase polarisation, 7 runs (16 atoms, 100 k-points): 22 to 30 s each on 4 vCPUs (Intel Xeon), summing to 3.0 min.", "Together these used 21 vCPU-minutes."]}}